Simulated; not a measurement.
{"formula": "La3CuGeSe7", "space_group": "P6_3", "property": "spin–orbit splittings at the band edges", "method": {"name": "r²SCAN with spin–orbit coupling", "program": "dft", "known_error": "In our tests on 11 semiconductors with no atom heavier than tellurium, r²SCAN's split-off energies were typically 5% under the measured ones (in Carrier and Wei, arXiv:cond-mat/0403409), while its gaps are usually too narrow, and its spin splittings have had only one test against measurement (Sakano et al., arXiv:1205.3005)."}, "notes": ["The bands, and so the gap, were made self-consistent with spin–orbit coupling, with no atom moved.", "Coordinates of k are in the reciprocal axes of the conventional cell.", "The remaining notes are on the crystal's structure and ground state.", "r²SCAN+rVV10 puts Cu's and Ag's filled d levels too high, so such a compound's gap is typically 0.6 to 1.1 eV too narrow, and can close."], "structure": {"cell": {"a": 10.718, "c": 6.154}, "sites": [["La", "6c", 0.1306, 0.3562, 0], ["Cu", "2a", 0, 0, 0.0274], ["Ge", "2b", "1/3", "2/3", 0.4147], ["Se", "2b", "1/3", "2/3", 0.7924], ["Se", "6c", 0.0926, 0.2524, 0.5165], ["Se", "6c", 0.1006, 0.5797, 0.2644]], "relaxed_in": "r²SCAN+rVV10", "starting_structure": "a measured one from the Crystallography Open Database"}, "values": {"r²SCAN_gap_without_the_coupling_eV": 1.54, "r²SCAN_gap_with_the_coupling_eV": 1.46, "valence_top_at": "near k = (0, 0, 0.12)", "conduction_bottom_at": "near k = (0, 0, 0.34)", "valence_spin_splitting_meV": 110, "valence_spin_splitting_coefficient_α_eV_Å": 0.55, "conduction_spin_splitting_meV": 1}, "measured": ["Measured: band gap 2.0 eV (hexagonal, approximate value)."], "ground_state": {"method": "r²SCAN+rVV10", "program": "dft", "energy_above_hull_meV_per_atom": 0, "magnetic_order": "none"}, "notes_on_the_results": {"notes": ["Without the coupling, neither edge is a threefold level that lies clear of the other bands, so no split-off energy is given.", "Spins at the valence edge: the band's two branches lie 106 meV apart. The edge lies 0.128 Å⁻¹ from Γ, where time reversal makes them meet, and 28 meV higher than the band there. Near Γ they part by 2αk, with a linear coefficient α of 0.55 eV Å along [0 0 1] and next to nothing across it. The spins keep mostly to one axis, along [0 0 1]. Their component along it makes up 100% of their squared length, with each direction of k weighted by its splitting squared. By the same measure, Rashba's pattern makes up 0%.", "Spins at the conduction edge: the band's two branches lie 1.3 meV apart. The edge lies 0.159 Å⁻¹ from A, where time reversal makes them meet, and 236 meV lower than the band there. That is more than the splitting, so the edge has been moved by something else, and no linear coefficient describes it."]}, "run_times": {"this_property": ["r²SCAN single point (24 atoms, 36 k-points): 44 s on 4 vCPUs (AMD EPYC).", "r²SCAN single point (24 atoms, 96 k-points): 24 s on 16 vCPUs (AMD EPYC).", "r²SCAN single point with band energies, 2 runs (24 atoms, 36 k-points): 26 s (bands at 18 k-points) and 40 s (bands at 38 k-points) on 16 vCPUs (AMD EPYC).", "r²SCAN+SOC single point with band energies (24 atoms, 36 k-points, with a search for the band edges over many further k-points): 3.3 min on 16 vCPUs (AMD EPYC).", "Together these used 79 vCPU-minutes."]}}